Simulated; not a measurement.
{"formula": "Co2ZnAl", "space_group": "P4/mmm", "property": "orbital make-up of the electronic states", "method": {"name": "r²SCAN, with Löwdin's projections of the states", "program": "our DFT code", "known_error": "In our tests on 61 crystals, our DFT code and VASP agreed within 0.05 eV on a centre and 1 point on a share nine times in ten, but another choice of orbitals often changes a share by 10 to 60% of itself, and typically moves a centre by 0.1 eV, or by 0.3 for an early metal's d and 0.7 for a metal's p."}, "notes": ["Our DFT code projects the states on free atoms' orbitals, made orthogonal by Löwdin's method, and our own script averages over energy, so counts and shares are approximate.", "A shell's centre is the mean energy of the middle 80% of its filled states, over all its element's atoms, and its marks are the means around their 10% and 90% points. Its count includes its share of the bonds, so a formally empty shell has one too.", "In our tests against measurement (in arXiv:1505.05245 and arXiv:2007.11150), r²SCAN put the d states of Zn and Cd 1.6 to 3.2 eV too high.", "Energies are from the Fermi level, and states are counted down to −12 eV, or −17 for Zn 3d and Al 3p. A shell may have gaps between its marks, so its centre is a mean and needn't be a level. Weight in a distant band can pull a mark far out, and the centre too.", "Densities of states are of both spins, and are converged to about 5%, except beside narrow peaks and in dips. Those at the Fermi level are averaged over about 0.1 eV, so beside a steep edge they take in its tail.", "The rest of the states lies in shells that aren't named, such as most elements' outer s, or in no orbital, as between the atoms. Most metals' empty p shells aren't projected on, so their neighbours' counts and shares take in part of that weight.", "The remaining notes are on the crystal's structure and ground state.", "r²SCAN puts the magnetic metals Cr, Fe and Co too low in energy beside many of their compounds, so one that has been made can seem unstable, most of all where that element is among its competing phases.", "r²SCAN can give a metal moments that are too large, or that the real one lacks, and can choose the wrong order."], "caution": "The crystal's structure or ground state is in some doubt; see the notes after the results.", "structure": {"cell": {"a": 4.069, "c": 2.808}, "sites": [["Co", "2e", 0, 0.5, 0.5], ["Zn", "1a", 0, 0, 0], ["Al", "1c", 0.5, 0.5, 0]], "relaxed_in": "r²SCAN", "starting_structure": "a calculated one from the Alexandria database"}, "values": {"filled_shells": {"Co 3d": {"electrons_per_atom": 8.1, "centre_eV": -1.72, "lower_mark_eV": -3.6, "upper_mark_eV": -0.5}, "Zn 3d": {"electrons_per_atom": 9.9, "centre_eV": -7.24, "lower_mark_eV": -7.6, "upper_mark_eV": -6.5}, "Al 3p": {"electrons_per_atom": 2.6, "centre_eV": -4.04, "lower_mark_eV": -7.8, "upper_mark_eV": -1.2}}, "states_at_the_fermi_level_per_eV_per_atom": 0.54, "mean_states_per_eV_per_atom_in_ranges_from_the_fermi_level": {"−1.5 to 0 eV": 1.38, "−0.3 to 0 eV": 0.51, "0 to 0.3 eV": 0.44, "0 to 1.5 eV": 0.45}, "shares_at_the_fermi_level_percent": {"Co 3d": 86, "Al 3p": 5, "Zn 3d": 2, "the rest": 7}, "states_at_the_fermi_level_per_eV_per_atom_of_its_element": {"Co 3d": 0.93, "Zn 3d": 0.042, "Al 3p": 0.11}}, "ground_state": {"method": "r²SCAN", "program": "our DFT code", "energy_above_hull_meV_per_atom": 102, "magnetic_order": "antiferromagnetic"}, "notes_on_the_results": {"notes": ["Within 1.5 eV of the Fermi level the density of states, per eV and atom and averaged over about 0.1 eV, is highest (2.10) at −0.65 eV. It stays above half of that from −1.93 to −0.33 eV, which reaches beyond those 1.5 eV. Within 1.5 eV of the Fermi level it is lowest (0.23) at +0.65 eV.", "The remaining notes are on the crystal's structure and ground state.", "Another structure of this formula, one built by analogy with a form of Rh₂ZnAl, in space group Fm-3m, lies 6 meV per atom below the crystal.", "In its magnetic order, a distortion strains the crystal by up to 2.6%, which is averaged out in the structure that is given."]}, "run_times": {"this_property": ["Our DFT code, r²SCAN single point with density of states (8 atoms, 9×9×9 k-mesh, 17×17×17 k-mesh for the density of states, spin-polarised): 54 s on 16 vCPUs (Intel Xeon)."]}}